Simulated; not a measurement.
{"series": "Ions by the loss of H from YHX2, in the gas", "what_changes": "the ligand X", "about": "These values are gathered from the members' own records, and the series may have further members that aren't given here. A pair of members is compared in the methods that have both. The methods disagree on it if two put it in opposite orders, each by more than any stated margin, and it's otherwise too close to tell if one is within that margin. Signs are counted likewise. A percentage is null where the mean size is within the margin. Agreement between methods doesn't show that they're right.", "quantities": [{"quantity": "the threshold at 0 K of dissociative attachment, with the electron on what is lost, in eV", "methods_and_checks": ["A threshold is the least energy that an electron has to bring for the parts at rest, with no barrier or resonance calculated, and a negative one means that the step gives out energy. Single points in PySCF, in a triple-zeta basis with diffuse functions (quadruple zeta for CCSD(T)), on ωB97X-D3(BJ) structures, with a shared spin–orbit shift and, unless the value is vertical, zero-point energy. A member may never have been made. Each ion has the lowest form that any start reached. Other isomers weren't searched for, and may lie lower. Thresholds of attachment aren't checked against measurements."], "members": [{"member": "e⁻ + YCp2H → YCp2 + H⁻ (X = Cp)", "ωB97M-V": 2.52, "PBE0-D3(BJ)": 2.46, "r²SCAN-D4": 2.4, "B2GP-PLYP-D3(BJ)": 2.62}, {"member": "e⁻ + YHEt2 → YEt2 + H⁻ (X = Et)", "note": "YHEt2 has 2 further Y–C contacts at a bonding distance (2.70 Å) and 2 further Y–H contacts at a bonding distance (2.35, 2.36 Å). YEt2 has 2 further Y–C contacts at a bonding distance (2.75 Å) and 2 further Y–H contacts at a bonding distance (2.38 Å).", "ωB97M-V": 2.47, "PBE0-D3(BJ)": 2.39, "r²SCAN-D4": 2.35, "B2GP-PLYP-D3(BJ)": 2.55, "CCSD(T)": 2.42}, {"member": "e⁻ + YH(tBu)2 → Y(tBu)2 + H⁻ (X = tBu, tert-butyl)", "note": "YH(tBu)2 has 2 further Y–C contacts at a bonding distance (2.69, 2.72 Å) and 2 further Y–H contacts at a bonding distance (2.40, 2.41 Å). Y(tBu)2 has 2 further Y–C contacts at a bonding distance (2.78 Å) and 4 further Y–H contacts at a bonding distance (2.49, 2.54 Å).", "ωB97M-V": 2.42, "PBE0-D3(BJ)": 2.33, "r²SCAN-D4": 2.26, "B2GP-PLYP-D3(BJ)": 2.49}, {"member": "e⁻ + YH(vinyl)2 → Y(vinyl)2 + H⁻ (X = vinyl, vinyl)", "note": "YH(vinyl)2 has 2 further Y–C contacts at a bonding distance (2.62 Å) and 2 further Y–H contacts at a bonding distance (2.32, 2.33 Å). Y(vinyl)2 has 2 further Y–C contacts at a bonding distance (2.63, 2.67 Å) and 2 further Y–H contacts at a bonding distance (2.35, 2.39 Å).", "ωB97M-V": 2.44, "PBE0-D3(BJ)": 2.37, "r²SCAN-D4": 2.33, "B2GP-PLYP-D3(BJ)": 2.51, "CCSD(T)": 2.39}, {"member": "e⁻ + YHCl2 → YCl2 + H⁻ (X = Cl)", "ωB97M-V": 2.32, "PBE0-D3(BJ)": 2.28, "r²SCAN-D4": 2.25, "B2GP-PLYP-D3(BJ)": 2.34, "CCSD(T)": 2.3}, {"member": "e⁻ + YH(NHMe)2 → Y(NHMe)2 + H⁻ (X = NHMe, methylamido)", "ωB97M-V": 2.38, "PBE0-D3(BJ)": 2.3, "r²SCAN-D4": 2.27, "B2GP-PLYP-D3(BJ)": 2.43, "CCSD(T)": 2.29}, {"member": "e⁻ + YH(NMe2)2 → Y(NMe2)2 + H⁻ (X = NMe2, dimethylamido)", "ωB97M-V": 2.4, "PBE0-D3(BJ)": 2.32, "r²SCAN-D4": 2.27, "B2GP-PLYP-D3(BJ)": 2.45, "CCSD(T)": 2.32}, {"member": "e⁻ + YH(NEtMe)2 → Y(NEtMe)2 + H⁻ (X = NEtMe, ethylmethylamido)", "ωB97M-V": 2.41, "PBE0-D3(BJ)": 2.34, "r²SCAN-D4": 2.29, "B2GP-PLYP-D3(BJ)": 2.47}, {"member": "e⁻ + YH(OMe)2 → Y(OMe)2 + H⁻ (X = OMe, methoxo)", "ωB97M-V": 2.27, "PBE0-D3(BJ)": 2.17, "r²SCAN-D4": 2.12, "B2GP-PLYP-D3(BJ)": 2.29, "CCSD(T)": 2.2}, {"member": "e⁻ + YH(OEt)2 → Y(OEt)2 + H⁻ (X = OEt, ethoxo)", "ωB97M-V": 2.26, "PBE0-D3(BJ)": 2.15, "r²SCAN-D4": 2.11, "B2GP-PLYP-D3(BJ)": 2.28, "CCSD(T)": 2.2}, {"member": "e⁻ + YH(OiPr)2 → Y(OiPr)2 + H⁻ (X = OiPr, isopropoxo)", "ωB97M-V": 2.27, "PBE0-D3(BJ)": 2.15, "r²SCAN-D4": 2.1, "B2GP-PLYP-D3(BJ)": 2.28}], "agreement": {"margin": 0.05, "all methods": {"on_each_member's_sign": {"agree": 11, "disagree": 0}, "on_each_pair's_order": {"agree": 33, "disagree": 0, "too_close_to_tell": 22}}, "PBE0-D3(BJ) against ωB97M-V": {"on_each_member's_sign": {"agree": 11, "disagree": 0}, "on_each_pair's_order": {"agree": 34, "disagree": 0, "too_close_to_tell": 21}, "mean_difference": -0.0818, "mean_absolute_difference_as_percent_of_the_mean_size": 3.4, "mean_absolute_difference_in_changes_between_members_as_percent_of_their_mean_size": 25.7}, "r²SCAN-D4 against ωB97M-V": {"on_each_member's_sign": {"agree": 11, "disagree": 0}, "on_each_pair's_order": {"agree": 34, "disagree": 0, "too_close_to_tell": 21}, "mean_difference": -0.128, "mean_absolute_difference_as_percent_of_the_mean_size": 5.4, "mean_absolute_difference_in_changes_between_members_as_percent_of_their_mean_size": 31.3}, "B2GP-PLYP-D3(BJ) against ωB97M-V": {"on_each_member's_sign": {"agree": 11, "disagree": 0}, "on_each_pair's_order": {"agree": 38, "disagree": 0, "too_close_to_tell": 17}, "mean_difference": 0.05, "mean_absolute_difference_as_percent_of_the_mean_size": 2.1, "mean_absolute_difference_in_changes_between_members_as_percent_of_their_mean_size": 33.5}, "CCSD(T) against ωB97M-V": {"on_each_member's_sign": {"agree": 7, "disagree": 0}, "on_each_pair's_order": {"agree": 14, "disagree": 0, "too_close_to_tell": 7}, "mean_difference": -0.06, "mean_absolute_difference_as_percent_of_the_mean_size": 2.5, "mean_absolute_difference_in_changes_between_members_as_percent_of_their_mean_size": 27.6}}}, {"quantity": "the threshold at 0 K of dissociative ionisation, in eV", "methods_and_checks": ["A threshold is the least energy that an electron has to bring for the parts at rest, with no barrier or resonance calculated, and a negative one means that the step gives out energy. Single points in PySCF, in a triple-zeta basis with diffuse functions (quadruple zeta for CCSD(T)), on ωB97X-D3(BJ) structures, with a shared spin–orbit shift and, unless the value is vertical, zero-point energy. A member may never have been made. Each ion has the lowest form that any start reached. Other isomers weren't searched for, and may lie lower. The check that follows covers only the members that are marked as within it. On 16 measured thresholds of dissociative ionisation (of halomethanes, three hydrides and three carbonyls), ωB97M-V is off by a mean of 0.25 eV (2.1%), which passes the limit of 3% that was set beforehand, as do its trends."], "members": [{"member": "e⁻ + YCp2H → YCp2⁺ + H + 2 e⁻ (X = Cp)", "ωB97M-V": 7.95, "PBE0-D3(BJ)": 7.76, "r²SCAN-D4": 7.87, "B2GP-PLYP-D3(BJ)": 7.85}, {"member": "e⁻ + YHEt2 → YEt2⁺ + H + 2 e⁻ (X = Et)", "note": "YHEt2 has 2 further Y–C contacts at a bonding distance (2.70 Å) and 2 further Y–H contacts at a bonding distance (2.35, 2.36 Å).", "ωB97M-V": 8.29, "PBE0-D3(BJ)": 8.1, "r²SCAN-D4": 8.12, "B2GP-PLYP-D3(BJ)": 8.17, "CCSD(T)": 8.3}, {"member": "e⁻ + YH(tBu)2 → Y(tBu)2⁺ + H + 2 e⁻ (X = tBu, tert-butyl)", "note": "YH(tBu)2 has 2 further Y–C contacts at a bonding distance (2.69, 2.72 Å) and 2 further Y–H contacts at a bonding distance (2.40, 2.41 Å).", "ωB97M-V": 8.01, "PBE0-D3(BJ)": 7.76, "r²SCAN-D4": 7.8, "B2GP-PLYP-D3(BJ)": 7.85}, {"member": "e⁻ + YH(vinyl)2 → Y(vinyl)2⁺ + H + 2 e⁻ (X = vinyl, vinyl)", "note": "YH(vinyl)2 has 2 further Y–C contacts at a bonding distance (2.62 Å) and 2 further Y–H contacts at a bonding distance (2.32, 2.33 Å).", "ωB97M-V": 8.46, "PBE0-D3(BJ)": 8.25, "r²SCAN-D4": 8.28, "B2GP-PLYP-D3(BJ)": 8.35, "CCSD(T)": 8.49}, {"member": "e⁻ + YHCl2 → YCl2⁺ + H + 2 e⁻ (X = Cl)", "ωB97M-V": 9.64, "PBE0-D3(BJ)": 9.44, "r²SCAN-D4": 9.45, "B2GP-PLYP-D3(BJ)": 9.48, "CCSD(T)": 9.66}, {"member": "e⁻ + YH(NHMe)2 → Y(NHMe)2⁺ + H + 2 e⁻ (X = NHMe, methylamido)", "ωB97M-V": 8.34, "PBE0-D3(BJ)": 8.16, "r²SCAN-D4": 8.16, "B2GP-PLYP-D3(BJ)": 8.23, "CCSD(T)": 8.37}, {"member": "e⁻ + YH(NMe2)2 → Y(NMe2)2⁺ + H + 2 e⁻ (X = NMe2, dimethylamido)", "ωB97M-V": 8.28, "PBE0-D3(BJ)": 8.08, "r²SCAN-D4": 8.08, "B2GP-PLYP-D3(BJ)": 8.13, "CCSD(T)": 8.27}, {"member": "e⁻ + YH(NEtMe)2 → Y(NEtMe)2⁺ (rearranged) + H + 2 e⁻ (X = NEtMe, ethylmethylamido)", "note": "Y(NEtMe)2⁺ has 2 new Y–C contacts at a bonding distance (2.81 Å). So this value isn't comparable with an intact ion's.", "ωB97M-V": 7.94, "PBE0-D3(BJ)": 7.76, "r²SCAN-D4": 7.79, "B2GP-PLYP-D3(BJ)": 7.77}, {"member": "e⁻ + YH(OMe)2 → Y(OMe)2⁺ + H + 2 e⁻ (X = OMe, methoxo)", "ωB97M-V": 8.44, "PBE0-D3(BJ)": 8.22, "r²SCAN-D4": 8.22, "B2GP-PLYP-D3(BJ)": 8.27, "CCSD(T)": 8.43}, {"member": "e⁻ + YH(OEt)2 → Y(OEt)2⁺ + H + 2 e⁻ (X = OEt, ethoxo)", "ωB97M-V": 8.36, "PBE0-D3(BJ)": 8.13, "r²SCAN-D4": 8.14, "B2GP-PLYP-D3(BJ)": 8.18, "CCSD(T)": 8.35}, {"member": "e⁻ + YH(OiPr)2 → Y(OiPr)2⁺ + H + 2 e⁻ (X = OiPr, isopropoxo)", "ωB97M-V": 8.31, "PBE0-D3(BJ)": 8.07, "r²SCAN-D4": 8.07, "B2GP-PLYP-D3(BJ)": 8.13}], "agreement": {"margin": 0.05, "all methods": {"on_each_member's_sign": {"agree": 11, "disagree": 0}, "on_each_pair's_order": {"agree": 41, "disagree": 1, "too_close_to_tell": 13}}, "PBE0-D3(BJ) against ωB97M-V": {"on_each_member's_sign": {"agree": 11, "disagree": 0}, "on_each_pair's_order": {"agree": 42, "disagree": 0, "too_close_to_tell": 13}, "mean_difference": -0.208, "mean_absolute_difference_as_percent_of_the_mean_size": 2.5, "mean_absolute_difference_in_changes_between_members_as_percent_of_their_mean_size": 6.5}, "r²SCAN-D4 against ωB97M-V": {"on_each_member's_sign": {"agree": 11, "disagree": 0}, "on_each_pair's_order": {"agree": 43, "disagree": 1, "too_close_to_tell": 11}, "mean_difference": -0.185, "mean_absolute_difference_as_percent_of_the_mean_size": 2.2, "mean_absolute_difference_in_changes_between_members_as_percent_of_their_mean_size": 10.9}, "B2GP-PLYP-D3(BJ) against ωB97M-V": {"on_each_member's_sign": {"agree": 11, "disagree": 0}, "on_each_pair's_order": {"agree": 42, "disagree": 0, "too_close_to_tell": 13}, "mean_difference": -0.146, "mean_absolute_difference_as_percent_of_the_mean_size": 1.7, "mean_absolute_difference_in_changes_between_members_as_percent_of_their_mean_size": 8.1}, "CCSD(T) against ωB97M-V": {"on_each_member's_sign": {"agree": 7, "disagree": 0}, "on_each_pair's_order": {"agree": 16, "disagree": 0, "too_close_to_tell": 5}, "mean_difference": 0.00857, "mean_absolute_difference_as_percent_of_the_mean_size": 0.2, "mean_absolute_difference_in_changes_between_members_as_percent_of_their_mean_size": 5.1}}}, {"quantity": "the threshold at 0 K of dissociative attachment, with the electron on what remains, in eV", "methods_and_checks": ["A threshold is the least energy that an electron has to bring for the parts at rest, with no barrier or resonance calculated, and a negative one means that the step gives out energy. Single points in PySCF, in a triple-zeta basis with diffuse functions (quadruple zeta for CCSD(T)), on ωB97X-D3(BJ) structures, with a shared spin–orbit shift and, unless the value is vertical, zero-point energy. A member may never have been made. Each ion has the lowest form that any start reached. Other isomers weren't searched for, and may lie lower. Thresholds of attachment aren't checked against measurements."], "members": [{"member": "e⁻ + YCp2H → YCp2⁻ + H (X = Cp)", "note": "In ωB97M-V, YCp2⁻ is a mixture of spins (⟨S²⟩ is 0.22, against 0.00 for a pure singlet), and no energy is corrected for that.", "ωB97M-V": 2.97, "PBE0-D3(BJ)": 2.66, "r²SCAN-D4": 2.61, "B2GP-PLYP-D3(BJ)": 2.81}, {"member": "e⁻ + YHEt2 → YEt2⁻ (rearranged) + H (X = Et)", "note": "YHEt2 has 2 further Y–C contacts at a bonding distance (2.70 Å) and 2 further Y–H contacts at a bonding distance (2.35, 2.36 Å). YEt2⁻ has 2 stretched or broken Y–H bonds (3.64 Å). So this value isn't comparable with an intact ion's.", "ωB97M-V": 2.42, "PBE0-D3(BJ)": 2.27, "r²SCAN-D4": 2.44, "B2GP-PLYP-D3(BJ)": 2.22, "CCSD(T)": 2.12}, {"member": "e⁻ + YH(tBu)2 → Y(tBu)2⁻ (rearranged) + H (X = tBu, tert-butyl)", "note": "YH(tBu)2 has 2 further Y–C contacts at a bonding distance (2.69, 2.72 Å) and 2 further Y–H contacts at a bonding distance (2.40, 2.41 Å). Y(tBu)2⁻ has 2 stretched or broken Y–H bonds (3.14, 3.15 Å). So this value isn't comparable with an intact ion's.", "ωB97M-V": 2.33, "PBE0-D3(BJ)": 2.2, "r²SCAN-D4": 2.31, "B2GP-PLYP-D3(BJ)": 2.16}, {"member": "e⁻ + YH(vinyl)2 → Y(vinyl)2⁻ + H (X = vinyl, vinyl)", "note": "YH(vinyl)2 has 2 further Y–C contacts at a bonding distance (2.62 Å) and 2 further Y–H contacts at a bonding distance (2.32, 2.33 Å).", "ωB97M-V": 2.5, "PBE0-D3(BJ)": 2.36, "r²SCAN-D4": 2.51, "B2GP-PLYP-D3(BJ)": 2.32, "CCSD(T)": 2.21}, {"member": "e⁻ + YHCl2 → YCl2⁻ + H (X = Cl)", "ωB97M-V": 1.49, "PBE0-D3(BJ)": 1.5, "r²SCAN-D4": 1.74, "B2GP-PLYP-D3(BJ)": 1.33, "CCSD(T)": 1.38}, {"member": "e⁻ + YH(NHMe)2 → Y(NHMe)2⁻ + H (X = NHMe, methylamido)", "ωB97M-V": 2.38, "PBE0-D3(BJ)": 2.22, "r²SCAN-D4": 2.35, "B2GP-PLYP-D3(BJ)": 2.2, "CCSD(T)": 2.1}, {"member": "e⁻ + YH(NMe2)2 → Y(NMe2)2⁻ + H (X = NMe2, dimethylamido)", "ωB97M-V": 2.4, "PBE0-D3(BJ)": 2.29, "r²SCAN-D4": 2.37, "B2GP-PLYP-D3(BJ)": 2.27, "CCSD(T)": 2.13}, {"member": "e⁻ + YH(NEtMe)2 → Y(NEtMe)2⁻ + H (X = NEtMe, ethylmethylamido)", "ωB97M-V": 2.43, "PBE0-D3(BJ)": 2.31, "r²SCAN-D4": 2.4, "B2GP-PLYP-D3(BJ)": 2.3}, {"member": "e⁻ + YH(OMe)2 → Y(OMe)2⁻ + H (X = OMe, methoxo)", "ωB97M-V": 2.23, "PBE0-D3(BJ)": 2.05, "r²SCAN-D4": 2.18, "B2GP-PLYP-D3(BJ)": 2.05, "CCSD(T)": 1.99}, {"member": "e⁻ + YH(OEt)2 → Y(OEt)2⁻ + H (X = OEt, ethoxo)", "ωB97M-V": 2.23, "PBE0-D3(BJ)": 2.04, "r²SCAN-D4": 2.16, "B2GP-PLYP-D3(BJ)": 2.04, "CCSD(T)": 1.97}, {"member": "e⁻ + YH(OiPr)2 → Y(OiPr)2⁻ + H (X = OiPr, isopropoxo)", "ωB97M-V": 2.21, "PBE0-D3(BJ)": 2.03, "r²SCAN-D4": 2.14, "B2GP-PLYP-D3(BJ)": 2.03}], "agreement": {"margin": 0.05, "all methods": {"on_each_member's_sign": {"agree": 11, "disagree": 0}, "on_each_pair's_order": {"agree": 43, "disagree": 0, "too_close_to_tell": 12}}, "PBE0-D3(BJ) against ωB97M-V": {"on_each_member's_sign": {"agree": 11, "disagree": 0}, "on_each_pair's_order": {"agree": 44, "disagree": 0, "too_close_to_tell": 11}, "mean_difference": -0.151, "mean_absolute_difference_as_percent_of_the_mean_size": 6.6, "mean_absolute_difference_in_changes_between_members_as_percent_of_their_mean_size": 23.1}, "r²SCAN-D4 against ωB97M-V": {"on_each_member's_sign": {"agree": 11, "disagree": 0}, "on_each_pair's_order": {"agree": 45, "disagree": 0, "too_close_to_tell": 10}, "mean_difference": -0.0345, "mean_absolute_difference_as_percent_of_the_mean_size": 3.7, "mean_absolute_difference_in_changes_between_members_as_percent_of_their_mean_size": 38.6}, "B2GP-PLYP-D3(BJ) against ωB97M-V": {"on_each_member's_sign": {"agree": 11, "disagree": 0}, "on_each_pair's_order": {"agree": 43, "disagree": 0, "too_close_to_tell": 12}, "mean_difference": -0.169, "mean_absolute_difference_as_percent_of_the_mean_size": 7.3, "mean_absolute_difference_in_changes_between_members_as_percent_of_their_mean_size": 7.3}, "CCSD(T) against ωB97M-V": {"on_each_member's_sign": {"agree": 7, "disagree": 0}, "on_each_pair's_order": {"agree": 17, "disagree": 0, "too_close_to_tell": 4}, "mean_difference": -0.25, "mean_absolute_difference_as_percent_of_the_mean_size": 11.2, "mean_absolute_difference_in_changes_between_members_as_percent_of_their_mean_size": 19.3}}}]}